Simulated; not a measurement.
{"formula": "Mg(VO)4(PO4)4", "space_group": "P1", "property": "refractive index and optical absorption", "method": {"name": "r²SCAN+U by independent particles, moved to HSE06's gap, without excitons, local fields, phonons or spin–orbit coupling", "program": "dft", "known_error": "We have no test on magnets, and in our tests on 54 other crystals with direct gaps over 1.2 eV, it missed the refractive index measured below the gap by 3% on average."}, "notes": ["HSE06 can hold up moments and open a false gap in a compound that is really a metal, as many with one d electron or a mixed valence are.", "The onsets share the error of HSE06's gap. In our tests on seven magnetic oxides of Ti or V, HSE06's gap was 0.9 to 2.2 eV wider than the measured one.", "Coordinates of k are in the reciprocal axes of the conventional cell.", "The remaining notes are on the crystal's structure and ground state.", "r²SCAN+U can choose the wrong magnetic order, or give one to a crystal that really has none.", "A U can give moments to a compound with one d electron that really has none, as it does the metal SrVO₃, and VO₂, whose ions really pair."], "caution": "Some of these results are doubtful; see the notes after them.", "structure": {"cell": {"a": 5.126, "b": 7.307, "c": 10.164, "alpha": 68.33, "beta": 78.78, "gamma": 69.69}, "sites": [["Mg", "1a", -0.0776, 0.0464, -0.0059], ["V", "1a", 0.2203, 0.5433, 0.1799], ["V", "1a", 0.2727, 0.3109, 0.9368], ["V", "1a", 0.3454, 0.0789, 0.6661], ["V", "1a", 0.8104, 0.7857, 0.4414], ["P", "1a", 0.5441, 0.858, 0.1683], ["P", "1a", 0.6922, 0.3714, 0.6622], ["P", "1a", 0.8605, 0.2553, 0.2349], ["P", "1a", 0.9611, 0.7848, 0.7329], ["O", "1a", 0.0525, 0.625, 0.3803], ["O", "1a", 0.1486, 0.8796, 0.7726], ["O", "1a", 0.0761, 0.3126, 0.2832], ["O", "1a", 0.2247, 0.1504, 0.868], ["O", "1a", 0.3118, 0.4974, 0.0292], ["O", "1a", 0.3073, 0.8091, 0.1296], ["O", "1a", 0.4473, 1.0139, 0.528], ["O", "1a", 0.4894, 0.3078, 0.608], ["O", "1a", 0.5298, 0.8176, 0.328], ["O", "1a", 0.5188, 0.0883, 0.0844], ["O", "1a", 0.6429, 0.3087, 0.8262], ["O", "1a", 0.5716, 0.3957, 0.2601], ["O", "1a", 0.6562, 0.9043, 0.7699], ["O", "1a", 0.6445, 0.6051, 0.5946], ["O", "1a", 0.841, 0.7527, 0.113], ["O", "1a", 0.8739, 0.0272, 0.3171], ["O", "1a", 0.9977, 0.8111, 0.5742], ["O", "1a", 0.9928, 0.2633, 0.6188], ["O", "1a", 0.9371, 0.2641, 0.0774], ["O", "1a", 1.0258, 0.5586, 0.8194]], "relaxed_in": "r²SCAN+U (U = 1 eV on V)", "starting_structure": "a calculated one from the Materials Project"}, "values": {"refractive_index_at_long_wavelengths": 1.98, "electronic_permittivity": 3.93, "refractive_index_at_589_nm": 2.08, "refractive_index_at_589_nm_by_polarisation": {"at 12° from a": 2.01, "at 39° from c": 2.06, "at 20° from b": 2.15}, "birefringence_at_long_wavelengths": 0.125, "birefringence_at_589_nm": 0.14, "abbe_number": null, "onset_of_direct_absorption_at_1_per_μm_eV": 2.29, "onset_above_band_gap_eV": 0.17, "onset_of_direct_absorption_at_10_per_μm_eV": 3.93, "direct_absorption_at_589_nm_per_μm": 0, "efficiency_of_an_ideal_solar_cell_0.5_μm_thick_by_direct_absorption_percent": 9.8}, "ground_state": {"method": "r²SCAN+U", "program": "dft", "energy_above_hull_meV_per_atom": 34, "magnetic_order": "ferromagnetic", "kind_of_order_is_decided_in_this_method": false}, "notes_on_the_results": {"notes": ["Every transition is moved up by 1.44 eV, which makes the least direct gap 2.29 eV, as in HSE06. The band gap in HSE06 is 2.12 eV, and without phonons nothing is absorbed between the two.", "The transition across r²SCAN+U's least direct gap, at the zone-boundary point k = (0.5, 0, 0), is weak: its Kane energy 2|p|²/m is 0.01 eV, as a mean over polarisations. No transition at that point up to 3.0 eV higher has a mean Kane energy of 1 eV.", "Some polarisation reaches 1 per μm at 2.29 eV, and at 2.83 eV all of them do, a spread of 0.54 eV. The first polarisation lies at 30° from b and the last at 45° from b, 63° apart. In between, the strongest absorption falls back to 0.74 per μm, at 2.50 eV.", "Up to 9 eV, the mean ε₂, smoothed by 0.1 eV, has peaks of 0.33 at 2.8 eV, 3.4 at 5.4 eV and 3.6 at 6.7 eV.", "The mean index rises by 0.0511 from 656 to 486 nm, for an Abbe number of 21.1, which doesn't count, since the crystal absorbs at or near those wavelengths.", "Sunlight (AM1.5G) offers 12.0 mA/cm² above the band gap of 2.12 eV, of which a film 500 nm thick on a mirror, with no reflection at its front, absorbs 5.9 by direct transitions. With only the radiative loss of a perfect absorber with that gap, a film's efficiency would be 9.8%. That is as uncertain as the absorption near the edge.", "The shift exceeds the gap that it corrects, so the strength of the absorption near the edge is uncertain. Where that absorption is strong, the index is uncertain too, even at long wavelengths. In a magnet one shift for all transitions is crude, and those within an ion's own shell, which colour many such crystals, are missing.", "The remaining notes are on the crystal's structure and ground state.", "The crystal's relaxation moved far from the starting structure.", "The magnetic order is undecided, since the lowest states are too close to rank with confidence."]}, "run_times": {"this_property": ["HSE06 single point with band energies (29 atoms, 24 k-points, bands at 7 k-points, spin-polarised): 1.9 min on 16 vCPUs (AMD EPYC).", "r²SCAN+U single point with independent-particle optics (29 atoms, 140 k-points, 70-point k-mesh for the optics, 199 bands, k·p interpolation between the k-points, spin-polarised): 2.8 min on 16 vCPUs (AMD EPYC).", "r²SCAN+U single point with independent-particle optics (29 atoms, 140 k-points, 1 k-point for the optics, 56 empty bands, spin-polarised): 3.1 min on 16 vCPUs (AMD EPYC).", "Together these used 2.1 vCPU-hours."]}}